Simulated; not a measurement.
{"formula": "C12H22CoN4O6", "space_group": "P-1", "property": "orbital make-up of the electronic states", "method": {"name": "r²SCAN+rVV10, with Löwdin's projections of the states", "program": "our DFT code", "known_error": "In our tests on 61 crystals, our DFT code and VASP agreed within 0.05 eV on a centre and 1 point on a share nine times in ten, but another choice of orbitals often changes a share by 10 to 60% of itself, and typically moves a centre by 0.1 eV, or by 0.3 for an early metal's d and 0.7 for a metal's p."}, "notes": ["Our DFT code projects the states on free atoms' orbitals, made orthogonal by Löwdin's method, and our own script averages over energy, so counts and shares are approximate.", "The remaining notes are on the crystal's structure and ground state.", "Without a U, the gap in r²SCAN+rVV10 of a compound with moments on an open d shell can be several times too narrow.", "r²SCAN+rVV10 can choose the wrong magnetic order, or give one to a crystal that really has none."], "caution": "The crystal's structure or ground state is in some doubt; see the notes after the results.", "structure": {"cell": {"a": 5.516, "b": 8.53, "c": 8.716, "alpha": 76.05, "beta": 76.81, "gamma": 72.55}, "sites": [["N", "2i", 0.2407, 0.793, 0.902], ["N", "2i", 0.4445, 0.3867, 0.2203], ["H", "2i", 0.035, 0.3511, 0.0376], ["H", "2i", 0.0874, 0.5649, 0.2339], ["H", "2i", 0.0944, 0.3648, 0.3617], ["H", "2i", 0.203, 0.8124, 0.5788], ["H", "2i", 0.2159, 0.1559, 0.7624], ["H", "2i", 0.2308, 0.5063, 0.4087], ["H", "2i", 0.3964, 0.9348, 0.4397], ["H", "2i", 0.3649, 0.419, 0.8126], ["H", "2i", 0.4496, 0.1086, 0.859], ["H", "2i", 0.3928, 0.1539, 0.2005], ["H", "2i", 0.4619, 0.7212, 0.4374], ["Co", "1a", 0, 0, 0], ["C", "2i", 0.1277, 0.868, 0.3375], ["C", "2i", 0.1578, 0.6552, 0.9062], ["C", "2i", 0.1982, 0.4604, 0.3107], ["C", "2i", 0.306, 0.8332, 0.4565], ["C", "2i", 0.3522, 0.5421, 0.8314], ["C", "2i", 0.4816, 0.7639, 0.8244], ["O", "2i", 0.0862, 0.1648, 0.6145], ["O", "2i", 0.2108, 0.9256, 0.1912], ["O", "2i", 0.2605, 0.1476, 0.8703]], "relaxed_in": "r²SCAN+rVV10", "starting_structure": "a measured one from the Crystallography Open Database"}, "values": {"filled_shells": null, "shares_of_the_band_edges_percent": null}, "ground_state": {"method": "r²SCAN+rVV10", "program": "our DFT code", "energy_above_hull_meV_per_atom": 132, "magnetic_order": "ferromagnetic", "kind_of_order_is_decided_in_this_method": false}, "notes_on_the_results": {"notes": ["A run for this analysis departs from the ground state's: the gap between the same k-points is 1.32 eV in place of 1.77. So one of the two isn't converged, or they are in different states. For that reason its figures, which follow, don't count as the crystal's values. Filled states per atom, of the shells that this analysis covers, with their centre, and in brackets their mean energies around the 10% and the 90% mark: N 2p, 3.3 electrons at −5.97 eV (−10.82 to −2.66); H 1s, 0.6 electrons at −7.07 eV (−10.28 to −4.73); Co 3d, 7.2 electrons at −1.90 eV (−4.93 to −0.04); C 2p, 2.7 electrons at −6.35 eV (−10.05 to −2.21); O 2p, 4.8 electrons at −4.90 eV (−8.96 to −2.15). Energies are from the valence-band top, and states are counted down to −12 eV. A shell may have gaps between its marks, and a little weight in a distant band can pull either one far out.", "A run for this analysis departs from the ground state's: the gap between the same k-points is 1.32 eV in place of 1.77. So one of the two isn't converged, or they are in different states. For that reason its figures, which follow, don't count as the crystal's values. States within 0.3 eV of the valence-band top: 92% Co 3d, 3% O 2p, 3% C 2p and 1% N 2p. The highest filled state itself is 90% Co 3d, 5% C 2p, 3% O 2p and 2% N 2p. States within 0.3 eV of the conduction-band bottom: 96% Co 3d and 2% O 2p. The lowest empty state itself is 97% Co 3d and 1% O 2p. The analysis covers only N 2p, H 1s, Co 3d, C 2p and O 2p, so any other shell, such as the s of Co, counts among the other orbitals, however large its part. The other spin's edge lies 0.49 eV below the top and 1.68 eV above the bottom. The top and the bottom have the same spin.", "The remaining notes are on the crystal's structure and ground state.", "Its volume ends 6% smaller than in the measured structure from which it began. The calculation leaves out thermal and zero-point expansion.", "The magnetic order is undecided, since the lowest states are too close to rank with confidence."]}, "run_times": {"this_property": ["Our DFT code, r²SCAN+rVV10 single point with density of states, 2 runs (45 atoms, 539-point k-mesh for the density of states, spin-polarised): 4.0 min (60 k-points) and 4.2 min (140 k-points) on 16 vCPUs (AMD EPYC)."]}}